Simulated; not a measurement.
{"material": "ScPt on AlN(10-10)", "family": "contacts to nitride semiconductors", "design": {"semiconductor": "AlN", "face": "(10-10)", "contact": "ScPt"}, "name": "ScPt on AlN(10-10)", "semiconductor": "AlN", "semiconductor_face": "(10-10)", "contact": "ScPt", "contact_structure": "relaxed from COD 1523662", "contact_space_group": "Pm-3m", "spin": "none, so any magnetic order is left out", "terminating_element": null, "segregated_element": null, "method": "Periodic cells of alternating semiconductor and contact, each with two interfaces and its own orientation of the contact, which takes the strain. The learned potential PET-MAD chose each cell's endings and arrangement. Our DFT code then relaxed all but the semiconductor's middle in r²SCAN (PAW, 480 eV). A barrier joins r²SCAN's Fermi level to the bulk's HSE06 band edges through the electrostatic potential in that middle, with spin–orbit coupling in the valence edge. It and the interface energy are means of the cell's two interfaces. The interface energy is against the bulk semiconductor and the strained contact, whose strain energy is the learned potential's, at the chemical potentials given, which are in the middle of any range that is left free, and against the pure element for any added atoms. That with no reservoir has each cell at the potentials that favour it least, of those that the two crystals allow. A relaxation has settled once its forces are under 0.12 eV/Å and the next step promises under 0.03 eV, or once they are under 0.35 eV/Å and two steps have gained under 0.03 eV.", "check_against_measurements": {"summary": "This method failed its comparison with measurements on such contacts. Against published electron barriers of 13 contacts on GaN and AlN, it was 1.16 eV off (root mean square), though studies of n-type and p-type layers differ by more than that among themselves. Within one study, the difference between two contacts was 1.00 eV off, which is worse than the 0.42 eV of predicting none. AlGaN₂, BN, most compounds and interface energies are unchecked. That comparison came before the search was made to favour stoichiometric faces, and a rerun of most of its cases was still worse than predicting none. The calculated gaps of GaN and AlN are 3.15 and 5.61 eV, against a measured 3.43 (Liu et al., MRS Proceedings) and 6.02 (Physical Review B 82, 075208, 2010). So these values are this method's, and aren't known to be a real contact's.", "properties": {}}, "notes": ["with one cell, the barrier is that of the arrangement found, and another search could give a different one", "every interface is clean and at 0 K; the search lets the outer 3 to 4 Å of each crystal mix, which for a reactive metal can take up most or all of the contact, as that may be only 11 Å thick", "the search is short and can miss the lowest arrangement, and the barriers have no image lowering or band bending", "the k-mesh is shifted to leave out the zone's centre, so states at a band's very edge aren't sampled; a negative barrier means that the Fermi level lies in the band, and its size is rough", "VASP supplied the band edges' small steps from the k-mesh to the true extrema, and the spin–orbit shift", "in choosing the cells, any more or less N than a stoichiometric face has was priced at whichever end of the semiconductor's range of chemical potentials favours it least"], "electron_barrier_eV": 2.28, "hole_barrier_eV": 3.33, "hse06_band_gap_eV": 5.61, "interface_energy_J_per_m2": 1.33, "interface_energy_with_no_reservoir_J_per_m2": 1.72, "values_are": "means over the cells", "cells_without_a_result": 0, "barrier_standard_error_eV": 0.27, "barrier_standard_error_is": "from the 0.27 eV by which such a contact's cells usually scatter", "chemical_potentials_against_the_elements_eV": {"Al": -1.63, "N": -1.63, "Sc": -1.32, "Pt": -1.32}, "cells": [{"contact_face": "(100)", "contact_strains_percent": [0.9, -5.5], "area_angstrom2": 61.8, "formula": "Al71N72Pt26Sc27", "electron_barrier_eV": 2.28, "hole_barrier_eV": 3.33, "interface_energy_J_per_m2": 1.33, "rough_electron_barriers_at_the_semiconductors_upper_and_lower_faces_from_the_field_in_its_middle_eV": [2.36, 2.19], "k_mesh": [4, 4, 1], "largest_force_eV_per_angstrom": 0.105, "relaxation_settled": true, "thickest_mixed_layer_angstrom": 0.0, "contact_atoms": 53, "contact_atoms_over_3.6_angstrom_from_the_semiconductors": 37, "structure_from_the_learned_potential": {"lattice_angstrom": [[6.212, 0.0, 0.0], [0.0, 9.947, 0.0], [-1.583, 3.141, 39.311]], "species": ["Pt", "Pt", "Pt", "Pt", "Pt", "Pt", "Sc", "Sc", "Sc", "Sc", "Sc", "Al", "Al", "N", "Al", "N", "N", "N", "N", "N", "N", "N", "Al", "Al", "Al", "Al", "Al", "Al", "Al", "Al", "N", "N", "N", "N", "N", "N", "N", "N", "Al", "Al", "Al", "Al", "Al", "N", "Al", "N", "Al", "N", "Al", "N", "Al", "N", "Al", "N", "Al", "N", "Al", "N", "Al", "N", "Al", "N", "Al", "N", "Al", "N", "Al", "N", "Al", "N", "Al", "N", "Al", "N", "Al", "N", "Al", "N", "Al", "N", "Al", "N", "Al", "N", "Al", "N", "Al", "N", "Al", "N", "Al", "N", "Al", "N", "Al", "N", "Al", "N", "Al", "N", "Al", "N", "Al", "N", "Al", "N", "Al", "N", "Al", "N", "Al", "N", "Al", "N", "Al", "N", "Al", "N", "Al", "N", "Al", "N", "Al", "Al", "Al", "Al", "N", "N", "N", "N", "N", "N", "Al", "Al", "N", "N", "Al", "Al", "Al", "Al", "Al", "Al", "N", "N", "N", "N", "N", "N", "Al", "Al", "N", "N", "Al", "Al", "Sc", "Sc", "Sc", "Sc", "Pt", "Pt", "Pt", "Pt", "Pt", "Pt", "Pt", "Pt", "Sc", "Sc", "Sc", "Sc", "Sc", "Sc", "Pt", "Pt", "Pt", "Pt", "Pt", "Pt", "Sc", "Sc", "Sc", "Sc", "Sc", "Sc", "Pt", "Pt", "Pt", "Pt", "Pt", "Pt", "Sc", "Sc", "Sc", "Sc", "Sc", "Sc"], "cartesian_positions_angstrom": [[3.057, 7.951, -14.98], [6.214, 8.04, -14.958], [6.258, 1.224, -14.457], [3.137, 5.067, -13.985], [6.11, 5.177, -13.908], [2.888, 0.771, -13.832], [4.46, 2.825, -13.016], [1.447, 3.039, -13.004], [1.536, 7.22, -12.927], [4.626, 7.33, -12.952], [0.036, 0.135, -11.637], [3.101, 9.928, -11.376], [6.178, 4.956, -11.295], [-0.006, 7.935, -11.349], [3.108, 4.984, -11.288], [0.001, 2.981, -11.257], [3.104, 7.962, -11.287], [3.106, 3.075, -11.226], [4.617, 0.57, -10.384], [1.535, 5.572, -10.381], [4.652, 5.567, -10.35], [1.609, 0.56, -10.35], [4.646, 2.452, -10.245], [1.583, 2.442, -10.249], [1.539, 7.485, -10.247], [4.667, 7.477, -10.248], [4.656, 9.96, -8.545], [1.55, 4.979, -8.532], [1.559, 9.956, -8.529], [4.654, 4.976, -8.52], [4.66, 3.079, -8.51], [1.553, 3.082, -8.516], [4.661, 8.062, -8.508], [1.549, 8.057, -8.503], [3.1, 5.572, -7.646], [-0.002, 5.57, -7.646], [-0.001, 0.596, -7.649], [3.109, 0.596, -7.636], [0.002, 2.49, -7.601], [3.106, 2.489, -7.597], [3.106, 7.467, -7.599], [-0.002, 7.466, -7.594], [3.107, 0.014, -5.82], [3.106, 8.062, -5.835], [3.105, 4.988, -5.82], [3.106, 3.091, -5.835], [6.211, 0.016, -5.823], [6.211, 8.063, -5.834], [6.212, 4.986, -5.82], [6.212, 3.089, -5.837], [1.553, 7.475, -4.931], [1.553, 5.576, -4.931], [1.553, 2.501, -4.931], [1.553, 0.602, -4.931], [4.659, 7.475, -4.931], [4.659, 5.576, -4.931], [4.659, 2.501, -4.931], [4.659, 0.602, -4.931], [4.659, 0.014, -3.138], [4.659, 8.062, -3.138], [4.659, 4.988, -3.138], [4.659, 3.089, -3.138], [1.553, 0.014, -3.138], [1.553, 8.062, -3.138], [1.553, 4.988, -3.138], [1.553, 3.089, -3.138], [3.106, 7.475, -2.242], [3.106, 5.576, -2.242], [3.106, 2.501, -2.242], [3.106, 0.602, -2.242], [6.212, 7.475, -2.242], [6.212, 5.576, -2.242], [6.212, 2.501, -2.242], [6.212, 0.602, -2.242], [6.212, 0.014, -0.448], [6.212, 8.062, -0.448], [6.212, 4.988, -0.448], [6.212, 3.089, -0.448], [3.106, 0.014, -0.448], [3.106, 8.062, -0.448], [3.106, 4.988, -0.448], [3.106, 3.089, -0.448], [4.659, 7.475, 0.448], [4.659, 5.576, 0.448], [4.659, 2.501, 0.448], [4.659, 0.602, 0.448], [1.553, 7.475, 0.448], [1.553, 5.576, 0.448], [1.553, 2.501, 0.448], [1.553, 0.602, 0.448], [1.553, 0.014, 2.242], [1.553, 8.062, 2.242], [1.553, 4.988, 2.242], [1.553, 3.089, 2.242], [4.659, 0.014, 2.242], [4.659, 8.062, 2.242], [4.659, 4.988, 2.242], [4.659, 3.089, 2.242], [6.212, 7.475, 3.138], [6.212, 5.576, 3.138], [6.212, 2.501, 3.138], [6.212, 0.602, 3.138], [3.106, 7.475, 3.138], [3.106, 5.576, 3.138], [3.106, 2.501, 3.138], [3.106, 0.602, 3.138], [3.106, 0.014, 4.931], [3.106, 8.062, 4.931], [3.106, 4.988, 4.931], [3.106, 3.089, 4.931], [6.212, 0.014, 4.931], [6.212, 8.062, 4.931], [6.212, 4.988, 4.931], [6.212, 3.089, 4.931], [1.553, 7.472, 5.822], [1.553, 5.576, 5.843], [1.553, 2.505, 5.822], [1.553, 0.604, 5.826], [4.659, 7.472, 5.822], [4.658, 5.576, 5.843], [4.659, 2.505, 5.822], [4.658, 0.604, 5.826], [4.66, 9.954, 7.587], [1.554, 9.954, 7.587], [1.554, 4.983, 7.619], [4.66, 4.983, 7.619], [1.555, 3.091, 7.638], [4.66, 3.091, 7.638], [4.66, 8.056, 7.642], [1.554, 8.056, 7.642], [6.212, 0.609, 8.483], [3.106, 0.609, 8.483], [3.108, 2.506, 8.523], [0.002, 2.506, 8.523], [3.106, 5.564, 8.546], [6.212, 5.565, 8.546], [3.107, 7.46, 8.526], [6.213, 7.461, 8.526], [3.108, 9.965, 10.216], [0.002, 9.965, 10.216], [3.108, 4.949, 10.306], [0.002, 4.949, 10.306], [3.11, 3.053, 10.36], [3.108, 8.076, 10.344], [0.003, 3.053, 10.36], [0.002, 8.076, 10.344], [4.66, 0.504, 11.264], [1.554, 0.503, 11.263], [1.556, 7.548, 11.288], [4.662, 7.547, 11.289], [4.66, 5.598, 11.302], [1.554, 5.598, 11.302], [4.662, 2.467, 11.372], [1.557, 2.466, 11.37], [3.109, 9.985, 12.944], [0.003, 9.984, 12.945], [3.111, 5.652, 13.017], [0.007, 5.651, 13.018], [6.216, 2.876, 13.497], [3.102, 2.876, 13.497], [1.555, 7.841, 14.001], [4.659, 7.842, 14.001], [1.554, 0.962, 14.988], [4.659, 0.966, 14.986], [1.559, 4.717, 15.065], [4.662, 4.718, 15.047], [6.216, 6.389, 16.368], [6.218, 2.82, 16.33], [6.212, 9.328, 16.4], [3.114, 6.386, 16.374], [3.108, 2.818, 16.336], [3.107, 9.32, 16.391], [1.548, 7.886, 18.26], [1.557, 4.566, 17.997], [1.547, 1.104, 18.095], [4.675, 7.896, 18.266], [4.664, 4.548, 17.971], [4.66, 1.114, 18.088], [6.217, 6.105, 19.716], [6.203, 2.885, 19.656], [6.212, 9.526, 19.921], [3.13, 6.13, 19.71], [3.106, 2.9, 19.668], [3.114, 9.518, 19.862], [1.564, 7.639, 21.414], [1.581, 4.587, 21.413], [1.562, 1.355, 21.36], [4.697, 7.611, 21.45], [4.643, 4.568, 21.465], [4.608, 1.364, 21.385], [6.334, 6.085, 23.23], [6.188, 2.934, 23.042], [6.153, 9.25, 23.172], [3.205, 6.259, 23.25], [3.003, 3.053, 23.227], [3.069, 9.402, 23.057]]}, "structure_relaxed_in_r2scan": {"lattice_angstrom": [[6.212, 0.0, 0.0], [0.0, 9.947, 0.0], [-1.564, 3.18, 39.457]], "species": ["Pt", "Pt", "Pt", "Pt", "Pt", "Pt", "Sc", "Sc", "Sc", "Sc", "Sc", "Al", "Al", "N", "Al", "N", "N", "N", "N", "N", "N", "N", "Al", "Al", "Al", "Al", "Al", "Al", "Al", "Al", "N", "N", "N", "N", "N", "N", "N", "N", "Al", "Al", "Al", "Al", "Al", "N", "Al", "N", "Al", "N", "Al", "N", "Al", "N", "Al", "N", "Al", "N", "Al", "N", "Al", "N", "Al", "N", "Al", "N", "Al", "N", "Al", "N", "Al", "N", "Al", "N", "Al", "N", "Al", "N", "Al", "N", "Al", "N", "Al", "N", "Al", "N", "Al", "N", "Al", "N", "Al", "N", "Al", "N", "Al", "N", "Al", "N", "Al", "N", "Al", "N", "Al", "N", "Al", "N", "Al", "N", "Al", "N", "Al", "N", "Al", "N", "Al", "N", "Al", "N", "Al", "N", "Al", "N", "Al", "N", "Al", "Al", "Al", "Al", "N", "N", "N", "N", "N", "N", "Al", "Al", "N", "N", "Al", "Al", "Al", "Al", "Al", "Al", "N", "N", "N", "N", "N", "N", "Al", "Al", "N", "N", "Al", "Al", "Sc", "Sc", "Sc", "Sc", "Pt", "Pt", "Pt", "Pt", "Pt", "Pt", "Pt", "Pt", "Sc", "Sc", "Sc", "Sc", "Sc", "Sc", "Pt", "Pt", "Pt", "Pt", "Pt", "Pt", "Sc", "Sc", "Sc", "Sc", "Sc", "Sc", "Pt", "Pt", "Pt", "Pt", "Pt", "Pt", "Sc", "Sc", "Sc", "Sc", "Sc", "Sc"], "cartesian_positions_angstrom": [[3.102, 7.927, -14.973], [6.219, 7.977, -14.972], [6.223, 1.25, -14.448], [3.114, 5.091, -13.952], [6.201, 5.147, -13.907], [3.099, 0.815, -13.833], [4.603, 2.951, -13.035], [1.588, 2.976, -13.044], [1.561, 7.224, -12.913], [4.649, 7.248, -12.92], [0.002, 0.156, -11.646], [3.106, 9.944, -11.412], [6.206, 4.957, -11.31], [-0.002, 7.977, -11.312], [3.106, 5.003, -11.29], [-0.001, 2.992, -11.22], [3.105, 7.989, -11.256], [3.106, 3.103, -11.193], [4.609, 0.578, -10.355], [1.537, 5.592, -10.359], [4.67, 5.592, -10.355], [1.605, 0.576, -10.354], [4.635, 2.457, -10.255], [1.577, 2.455, -10.259], [1.541, 7.505, -10.249], [4.669, 7.502, -10.248], [4.655, 9.97, -8.559], [1.552, 4.989, -8.552], [1.557, 9.97, -8.558], [4.66, 4.988, -8.549], [4.658, 3.092, -8.499], [1.553, 3.092, -8.501], [4.662, 8.072, -8.49], [1.55, 8.072, -8.489], [3.105, 5.578, -7.641], [0.0, 5.577, -7.636], [0.0, 0.603, -7.641], [3.106, 0.601, -7.627], [0.0, 2.498, -7.615], [3.106, 2.496, -7.609], [3.106, 7.475, -7.608], [-0.0, 7.474, -7.603], [3.106, 0.016, -5.835], [3.106, 8.062, -5.824], [3.106, 4.989, -5.837], [3.106, 3.092, -5.824], [6.212, 0.018, -5.84], [6.212, 8.064, -5.823], [6.212, 4.986, -5.835], [6.212, 3.089, -5.827], [1.553, 7.475, -4.931], [1.553, 5.576, -4.931], [1.553, 2.501, -4.931], [1.553, 0.602, -4.931], [4.659, 7.475, -4.931], [4.659, 5.576, -4.931], [4.659, 2.501, -4.931], [4.659, 0.602, -4.931], [4.659, 0.014, -3.138], [4.659, 8.062, -3.138], [4.659, 4.988, -3.138], [4.659, 3.089, -3.138], [1.553, 0.014, -3.138], [1.553, 8.062, -3.138], [1.553, 4.988, -3.138], [1.553, 3.089, -3.138], [3.106, 7.475, -2.242], [3.106, 5.576, -2.242], [3.106, 2.501, -2.242], [3.106, 0.602, -2.242], [6.212, 7.475, -2.242], [6.212, 5.576, -2.242], [6.212, 2.501, -2.242], [6.212, 0.602, -2.242], [6.212, 0.014, -0.448], [6.212, 8.062, -0.448], [6.212, 4.988, -0.448], [6.212, 3.089, -0.448], [3.106, 0.014, -0.448], [3.106, 8.062, -0.448], [3.106, 4.988, -0.448], [3.106, 3.089, -0.448], [4.659, 7.475, 0.448], [4.659, 5.576, 0.448], [4.659, 2.501, 0.448], [4.659, 0.602, 0.448], [1.553, 7.475, 0.448], [1.553, 5.576, 0.448], [1.553, 2.501, 0.448], [1.553, 0.602, 0.448], [1.553, 0.014, 2.242], [1.553, 8.062, 2.242], [1.553, 4.988, 2.242], [1.553, 3.089, 2.242], [4.659, 0.014, 2.242], [4.659, 8.062, 2.242], [4.659, 4.988, 2.242], [4.659, 3.089, 2.242], [6.212, 7.475, 3.138], [6.212, 5.576, 3.138], [6.212, 2.501, 3.138], [6.212, 0.602, 3.138], [3.106, 7.475, 3.138], [3.106, 5.576, 3.138], [3.106, 2.501, 3.138], [3.106, 0.602, 3.138], [3.106, 0.014, 4.931], [3.106, 8.062, 4.931], [3.106, 4.988, 4.931], [3.106, 3.089, 4.931], [6.212, 0.014, 4.931], [6.212, 8.062, 4.931], [6.212, 4.988, 4.931], [6.212, 3.089, 4.931], [1.553, 7.472, 5.836], [1.553, 5.575, 5.834], [1.553, 2.505, 5.835], [1.553, 0.604, 5.818], [4.659, 7.472, 5.836], [4.659, 5.575, 5.834], [4.659, 2.505, 5.835], [4.659, 0.604, 5.818], [4.659, 9.958, 7.598], [1.553, 9.959, 7.598], [1.553, 4.987, 7.63], [4.659, 4.986, 7.63], [1.553, 3.093, 7.628], [4.659, 3.093, 7.628], [4.659, 8.059, 7.636], [1.553, 8.059, 7.636], [6.212, 0.615, 8.47], [3.106, 0.615, 8.47], [3.106, 2.514, 8.543], [0.0, 2.514, 8.543], [3.106, 5.573, 8.533], [6.212, 5.574, 8.533], [3.106, 7.468, 8.549], [6.212, 7.468, 8.549], [3.106, 9.987, 10.227], [0.0, 9.987, 10.227], [3.106, 4.951, 10.314], [-0.0, 4.952, 10.314], [3.106, 3.065, 10.343], [3.106, 8.095, 10.338], [-0.0, 3.065, 10.343], [-0.0, 8.095, 10.338], [4.659, 0.534, 11.234], [1.553, 0.535, 11.233], [1.553, 7.558, 11.301], [4.659, 7.558, 11.302], [4.659, 5.612, 11.266], [1.553, 5.612, 11.266], [4.659, 2.474, 11.393], [1.553, 2.474, 11.393], [3.107, 9.938, 12.951], [0.0, 9.938, 12.951], [3.106, 5.672, 13.031], [0.001, 5.672, 13.031], [6.211, 2.867, 13.469], [3.106, 2.867, 13.469], [1.554, 7.831, 13.968], [4.659, 7.83, 13.977], [1.554, 0.909, 15.009], [4.659, 0.904, 15.008], [1.553, 4.727, 15.071], [4.659, 4.729, 15.065], [6.214, 6.336, 16.464], [6.212, 2.783, 16.349], [6.213, 9.295, 16.451], [3.104, 6.333, 16.466], [3.107, 2.782, 16.35], [3.106, 9.292, 16.45], [1.553, 7.924, 18.365], [1.553, 4.42, 18.054], [1.553, 1.157, 18.116], [4.662, 7.929, 18.375], [4.66, 4.423, 18.045], [4.66, 1.16, 18.118], [6.214, 6.098, 19.742], [6.208, 2.862, 19.791], [6.213, 9.556, 19.997], [3.11, 6.101, 19.741], [3.108, 2.865, 19.793], [3.107, 9.557, 19.987], [1.558, 7.664, 21.434], [1.558, 4.616, 21.562], [1.553, 1.364, 21.515], [4.665, 7.652, 21.45], [4.656, 4.605, 21.573], [4.653, 1.38, 21.532], [6.226, 6.226, 23.337], [6.242, 3.041, 23.293], [6.195, 9.31, 23.253], [3.119, 6.25, 23.35], [3.062, 3.051, 23.311], [3.1, 9.339, 23.233]]}}], "notes_on_the_results": {"notes": ["the search could add or remove atoms at the chemical potentials given, as if from a reservoir, and the interface energy includes what that gained; had the two crystals been their only source, with pure elements left over, the same cells would give 1.72 J/m², or less if those elements reacted in turn"]}, "run_times": ["structure search with the learned potential PET-MAD (196 atoms): 464 s on 16 vCPUs (Intel Xeon).", "r²SCAN relaxation in our DFT code (196 atoms): 269 s on 16 vCPUs (Intel Xeon).", "r²SCAN single point in our DFT code (196 atoms): 1,159 s on 16 vCPUs (Intel Xeon)."]}